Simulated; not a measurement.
{"formula": "CuBr", "space_group": "P4/nmm", "property": "refractive index and optical absorption", "method": {"name": "r²SCAN+rVV10 by independent particles, moved to HSE06's gap, without excitons, local fields, phonons or spin–orbit coupling", "program": "dft", "known_error": "In our tests on 54 crystals with direct gaps over 1.2 eV, it missed the refractive index measured below the gap by 3% on average, while Abbe numbers were about a quarter too high, and absorption near the edge was often only half the measured."}, "notes": ["Local fields would lower the index and the absorption most for light polarised perpendicular to its layers. In our tests on four layered semiconductors, that index less the one within the layers was 0.2 to 0.6 too high, so a large birefringence may be half the real one, and a small one many times too small or of the wrong sign.", "The onsets share the error of HSE06's gap. In our tests on 80 compounds of Cu or Ag, HSE06 missed the measured gap by 0.35 eV on average, and was usually too narrow.", "The remaining notes are on the crystal's structure and ground state.", "Another structure of this formula, one from Alexandria in space group I4/m, lies 29 meV per atom below the crystal.", "r²SCAN binds monovalent Cu in halides too weakly against divalent Cu and the metal, by 0.3 to 0.5 eV for each Cu atom in our tests against measurement. So it makes the real CuCl, CuBr and CuI unstable, and halides with less Cu too stable.", "r²SCAN+rVV10 puts Cu's and Ag's filled d levels too high, so such a compound's gap is typically 1 to 2 eV too narrow, and can close."], "caution": "Some of these results are doubtful; see the notes after them.", "structure": {"origin_choice": 2, "cell": {"a": 3.821, "c": 5.845}, "sites": [["Cu", "2a", 0.75, 0.25, 0], ["Br", "2c", 0.25, 0.25, 0.2744]], "relaxed_in": "r²SCAN+rVV10", "starting_structure": "a calculated one from the Materials Project"}, "values": {"refractive_index_at_long_wavelengths": 2.13, "electronic_permittivity": 4.54, "refractive_index_at_589_nm": 2.22, "birefringence_at_long_wavelengths": 0.01, "birefringence_at_589_nm": 0.001, "abbe_number": null, "onset_of_direct_absorption_at_1_per_μm_eV": 2.56, "onset_above_band_gap_eV": 0.03, "onset_of_direct_absorption_at_10_per_μm_eV": 4.41, "direct_absorption_at_589_nm_per_μm": 0, "efficiency_of_an_ideal_solar_cell_0.5_μm_thick_by_direct_absorption_percent": 10.5}, "measured": ["Measured on CuBr (F-43m): electronic permittivity 4.4.", "Measured on CuBr (F-43m): electronic permittivity 4.4 (optical dielectric constant).", "Measured on CuBr (phase not stated): electronic permittivity 4.06 (background dielectric constant at exciton resonance).", "Measured on CuBr (F-43m): refractive index 2.117 (at 589.3 nm).", "Measured on CuBr (zincblende, F-43m): refractive index 2.092 (at 656 nm).", "Measured on CuBr (F-43m): refractive index 2.116 (at 589 nm)."], "ground_state": {"method": "r²SCAN+rVV10", "program": "dft", "energy_above_hull_meV_per_atom": 50, "magnetic_order": "none"}, "notes_on_the_results": {"notes": ["Every transition is moved up by 1.20 eV, which makes the least direct gap 2.52 eV, as in HSE06. That is also its band gap.", "The transition across r²SCAN+rVV10's least direct gap, at Γ, is allowed: its Kane energy 2|p|²/m is 1.41 eV, as a mean over polarisations (2.1 across c and 0.00 along c). That is summed over the 2 transitions within about 0.03 eV of the lowest.", "Some polarisation reaches 1 per μm at 2.54 eV, and at 3.19 eV all of them do, a spread of 0.64 eV. By axis, it is first reached at 2.54 eV across c and 3.19 eV along c.", "Up to 10 eV, the mean ε₂, smoothed by 0.1 eV, has peaks of 2.0 at 4.7 eV and 8.7 at 9.2 eV.", "The mean index rises by 0.1241 from 656 to 486 nm, for an Abbe number of 9.8, which doesn't count, since the crystal absorbs at or near those wavelengths.", "Sunlight (AM1.5G) offers 5.9 mA/cm² above the band gap of 2.52 eV, of which a film 500 nm thick on a mirror, with no reflection at its front, absorbs 5.1. With only the radiative loss of a perfect absorber with that gap, a film's efficiency would be 10.5%.", "Spin–orbit coupling, which is left out, narrows the band gap by 0.06 eV, and may move the onsets by as much."]}, "run_times": {"this_property": ["HSE06 single point with band energies (4 atoms, 245 k-points, bands at 5 k-points): 10 s on 16 vCPUs (AMD EPYC).", "r²SCAN+rVV10 single point with independent-particle optics (4 atoms, 192 k-points, 48-point k-mesh for the optics, 43 bands, k·p interpolation between the k-points): 14 s on 4 vCPUs (AMD EPYC).", "r²SCAN+rVV10 single point with independent-particle optics (4 atoms, 192 k-points, 1 k-point for the optics, 7 empty bands): 6 s on 4 vCPUs (AMD EPYC).", "Together these used 4.0 vCPU-minutes."]}}